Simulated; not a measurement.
{"formula": "Ca4P2Se", "space_group": "Fd-3m", "property": "Seebeck coefficient against doping and temperature", "of": {"carriers": "holes"}, "method": {"name": "Boltzmann equation at a constant relaxation time, on HSE06's bands with spin–orbit coupling, as our own script fitted them to its levels and r²SCAN's", "program": "The DFT code and BoltzTraP2 26.3.1", "known_error": "In our only tests with gaps over 1 eV in r²SCAN, on three oxides and TiCoSb, whose gaps reach 2.2 eV, it fell short of all 14 measured coefficients, typically by a third."}, "notes": ["BoltzTraP2 interpolated the bands from 121 k-points that symmetry leaves distinct, and misses further points near the edges by about 3 meV.", "Each mass is that of one parabolic band with as many holes and the same conductivity or Seebeck coefficient.", "While one sign of carrier conducts, the coefficient depends on how the relaxation time changes with energy, and not on its length. The second set of values has scattering in proportion to the density of states, which in doped crystals missed measurements by more, nearly always falling short, and sometimes had the wrong sign.", "Doping only moves the Fermi level in the static crystal's bands, which is crude at 10²¹ per cm³. Phonon drag and polarons are left out, and whether the crystal can be so doped or so heated isn't calculated.", "The remaining notes are on the crystal's structure and ground state.", "The gap in r²SCAN+rVV10 is typically 20 to 30% too narrow, by our tests."], "caution": "Some of these results are doubtful; see the notes after them.", "values": {"net_doping_per_cm3": [1e+18, 1e+19, 1e+20, 1e+21], "seebeck_coefficient_microvolt_per_K": {"300 K": [816, 618, 419, 219], "600 K": [848, 649, 450, 250], "900 K": [864, 666, 467, 266]}, "seebeck_coefficient_with_scattering_by_density_of_states_microvolt_per_K": {"300 K": [814, 616, 419, 235], "600 K": [878, 679, 481, 282], "900 K": [899, 701, 503, 303]}, "conductivity_over_relaxation_time_1e18_per_ohm_m_s": {"300 K": [0.013, 0.13, 1.3, 13], "600 K": [0.011, 0.11, 1.1, 11], "900 K": [0.01, 0.1, 1.0, 9.9]}, "fermi_level_below_the_valence_band_top_eV": {"300 K": [-0.19, -0.13, -0.07, 0.0], "600 K": [-0.42, -0.3, -0.18, -0.05], "900 K": [-0.65, -0.48, -0.3, -0.11]}, "conductivity_mass_in_electron_masses": {"300 K": [2.1, 2.1, 2.1, 2.2], "600 K": [2.5, 2.5, 2.5, 2.5], "900 K": [2.8, 2.8, 2.8, 2.8]}, "seebeck_mass_in_electron_masses": {"300 K": [12, 12, 12, 11], "600 K": [7.8, 7.8, 7.7, 7.3], "900 K": [5.9, 5.9, 5.8, 5.6]}, "highest_power_factor_over_relaxation_time_1e10_W_per_m_K2_s": {"300 K": 63, "600 K": 69, "900 K": 70}, "doping_at_that_power_factor_per_cm3": {"300 K": 1e+21, "600 K": 1e+21, "900 K": 1e+21}, "seebeck_coefficient_at_that_power_factor_microvolt_per_K": {"300 K": 219, "600 K": 250, "900 K": 266}, "gap_of_these_bands_eV": 1.99}, "structure": {"origin_choice": 2, "cell": {"a": 12.003}, "sites": [["Ca", "32e", 0.2355, 0.2355, 0.2355], ["P", "16c", 0, 0, 0], ["Se", "8b", 0.375, 0.375, 0.375]], "relaxed_in": "r²SCAN+rVV10", "starting_structure": "a calculated one from the Alexandria database"}, "ground_state": {"method": "r²SCAN+rVV10", "program": "dft", "energy_above_hull_meV_per_atom": 96, "magnetic_order": "none"}, "notes_on_the_results": {"notes": ["The bands are r²SCAN's, corrected by a fit to HSE06's own levels at 33 k-points. Near the edges the fit misses a point that is left out of it by about 2 meV, on average.", "The bands have a gap of 1.99 eV, against a gap of 1.65 eV in r²SCAN with spin–orbit coupling.", "Within 0.3 eV of their top, the valence bands have maxima at Γ (one valley, shared by 2 bands), at Γ (one valley, shared by 3 bands, 0.04 eV lower) and at Γ (one valley, 0.06 eV lower).", "The highest power factor is sought among the dopings of 10¹⁷ to 10²¹ per cm³ that give the coefficient the carriers' own sign, and leave the Fermi level within 0.5 eV of the gap. At 300, 600 and 900 K it is still rising at one of those limits."]}, "run_times": {"this_property": ["r²SCAN single point, 2 runs (14 atoms): 8 s (3×3×3 k-mesh) and 13 s (5×5×5 k-mesh) on 4 vCPUs (AMD EPYC).", "r²SCAN single point with band energies, 2 runs (14 atoms, 3×3×3 k-mesh): 12 s (bands at 12 k-points) and 17 s (bands at 22 k-points) on 4 vCPUs (AMD EPYC).", "r²SCAN+SOC single point with band energies, 5 runs (14 atoms, 3×3×3 k-mesh): from 10 s (bands at 3 k-points) to 48 s (bands at 35 k-points) on 16 vCPUs (Intel Xeon), summing to 2.5 min.", "r²SCAN+SOC single point with band energies (14 atoms, 3×3×3 k-mesh, bands at 2 k-points): 33 s on 4 vCPUs (Intel Xeon).", "Gaussian-process model of a hybrid's correction to the bands, 3 runs: 1 to 2 s each on 4 vCPUs (AMD EPYC), summing to 4 s.", "HSE06+SOC single point with band energies, 2 runs (14 atoms, 2×2×2 k-mesh, light settings): 3.0 min (bands at 12 k-points) and 5.0 min (bands at 18 k-points) on 16 vCPUs (Intel Xeon).", "BoltzTraP2, band interpolation and Boltzmann transport (14 atoms, 13 bands, 121 irreducible k-points): 4 s on 4 vCPUs (AMD EPYC).", "BoltzTraP2, band interpolation and search for valleys (14 atoms, 13 bands, 121 irreducible k-points): 2 s on 4 vCPUs (AMD EPYC).", "Together these used 2.9 vCPU-hours."]}}